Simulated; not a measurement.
{"formula": "BiBO3", "space_group": "P2_1/c", "property": "electric field gradients and quadrupole couplings", "method": {"name": "r²SCAN", "program": "dft", "known_error": "In our tests on 74 crystals, 83 quadrupole couplings of various elements lay typically 10% from the measured ones, and within 25% four times in five, though small ones can be far off."}, "notes": ["The gradients are for atoms at rest. Vzz is the tensor's principal value of largest size. A coupling is the size of eQVzz/h, for the isotope's tabulated quadrupole moment Q (Stone, IAEA, INDC(NDS)-0833, 2021, and for Bi arXiv:2503.19488). A site's number counts its element's sites in the structure's order. The gradients are calculated with harder PAW data than usual, which can change the gradients at elements other than Bi by about a tenth.", "Spin–orbit coupling is left out, which can move the gradients at and beside Bi. In our tests it moved some heavy elements' by next to nothing, and Bi's in Bi₂Se₃ by over half.", "The remaining notes are on the crystal's structure and ground state.", "With spin–orbit coupling a gap in r²SCAN is usually too narrow, so it needn't be nearer the real one than the gap without."], "structure": {"cell": {"a": 6.616, "b": 5.052, "c": 8.32, "beta": 109.25}, "sites": [["Bi", "4e", 0.2414, 0.2395, 0.1237], ["B", "4e", 0.2895, 0.7472, 0.8878], ["O", "4e", 0.1651, 0.6229, 0.4663], ["O", "4e", 0.2614, 0.0223, 0.363], ["O", "4e", 0.4296, 0.615, 0.3282]], "relaxed_in": "r²SCAN", "starting_structure": "a measured one from the Crystallography Open Database"}, "values": {"sites": {"Bi": {"Vzz_1e21_V_per_m2": -34.9, "asymmetry": 0.14, "Vzz_axis": "at 34° to its shortest bond (to O)", "isotope": "209Bi", "quadrupole_coupling_size_MHz": 356, "highest_NQR_line_MHz": 59.2}, "B": {"Vzz_1e21_V_per_m2": 3.1, "asymmetry": 0.03, "isotope": "11B", "quadrupole_coupling_size_MHz": 3.04, "highest_NQR_line_MHz": 1.52}, "O1": {"Vzz_1e21_V_per_m2": 5.99, "asymmetry": 0.74, "isotope": "17O", "quadrupole_coupling_size_MHz": 3.71, "highest_NQR_line_MHz": 1.02}, "O2": {"Vzz_1e21_V_per_m2": -6.77, "asymmetry": 0.62, "isotope": "17O", "quadrupole_coupling_size_MHz": 4.19, "highest_NQR_line_MHz": 1.18}, "O3": {"Vzz_1e21_V_per_m2": -8.66, "asymmetry": 0.61, "isotope": "17O", "quadrupole_coupling_size_MHz": 5.36, "highest_NQR_line_MHz": 1.51}}}, "ground_state": {"method": "r²SCAN", "program": "dft", "energy_above_hull_meV_per_atom": 0, "magnetic_order": "none"}, "notes_on_the_results": {"notes": ["Among the atoms of Bi, Vzz lies along 2 different directions.", "By Löwdin's projections, Bi's p orbital along the axis of Vzz holds 0.57 electrons, and the two across it 0.48 each on average. These counts move charge from anions to cations, so they compare only between sites with like neighbours, and to about 0.03 electron. In our tests an imbalance of under 0.2 electron followed the gradient poorly.", "The remaining notes are on the crystal's structure and ground state.", "Without spin–orbit coupling, a wide gap in r²SCAN of an oxide of Bi is typically within about 10% of the measured edge of absorption."]}, "run_times": {"this_property": ["r²SCAN single point with electric field gradients (20 atoms, 150 k-points, 800 eV cutoff): 14 s on 16 vCPUs (AMD EPYC).", "r²SCAN single point (20 atoms, 150 k-points): 10 s on 16 vCPUs (AMD EPYC).", "Together these used 6.4 vCPU-minutes."]}}